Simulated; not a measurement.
{"formula": "In8Sb", "space_group": "I4/mmm", "property": "optical response and colour of a metal", "method": {"name": "r²SCAN", "program": "dft", "known_error": "In our tests on 21 metals, its reflectance near 633 nm missed the measured one by 4 percentage points in the median, but by 19 to 28 in copper, TiN and AuAl₂, and in an earlier test by 38 in VN."}, "notes": ["The spectrum is that of independent particles, without local fields or spin–orbit coupling. The free electrons' damping isn't calculated, but taken as 0.1 eV. The transitions between bands are smeared by 0.1 eV, and their lifetimes, which would smooth peaks and dips, are left out.", "A reflectance is a flat surface's at normal incidence, and the colour is that of its mirror reflection in daylight. They and ε are means over polarisations. The film is free-standing and has that mean ε, and the sunlight is AM1.5G. The sphere is far smaller than the wavelength, and a value for a range is a mean over photon energy.", "The lowest plasmon is taken as the first energy at which ε₁ rises through zero with an ε₂ under 2, or under 5 if that zero is sharp. The strongest peak of energy loss can lie far higher. Over 8 eV ε₁ often grazes zero, so the plasmon can be many eV wide, and another zero could have counted. Its energy hasn't been tested against measurement."], "values": {"unscreened_plasma_energy_of_free_electrons_eV": 7.42, "least_unscreened_plasma_energy_over_polarisations_eV": 7.28, "polarisation_of_plasmon_and_onset": "none, as they are those of the mean ε", "lowest_plasmon_eV": 11.39, "interband_onset_eV": null, "reflectance_percent": {"450 nm": 83, "550 nm": 86, "633 nm": 85, "650 nm": 85}, "permittivity_at_633_nm": {"ε1": -37, "ε2": 22}, "interband_ε2": {"0.5 eV": 163, "0.75 eV": 88, "1 eV": 72, "1.25 eV": 42, "1.5 eV": 35, "2 eV": 20, "3 eV": 7.6, "5 eV": 1.4}, "plasmonic_quality_−ε1/ε2_at_633_nm": 1.7, "colour_CIELAB": {"L*": 94, "a*": 0, "b*": 1, "C*": 1}, "sunlight_absorbed_by_an_opaque_piece_percent": 14, "daylight_through_a_10_nm_film_percent": 14, "width_of_hyperbolic_range_eV": 0.0, "absorption_of_a_small_sphere_in_water_um2_per_um3": {"400 to 700 nm": 5.6, "700 to 1350 nm": 1.4}, "mean_interband_ε2_from_800_to_2500_nm": 71}, "structure": {"cell": {"a": 9.422, "c": 5.456}, "sites": [["In", "8h", 0.3348, 0.3348, 0], ["In", "8i", 0.3328, 0, 0], ["Sb", "2a", 0, 0, 0]], "relaxed_in": "r²SCAN", "starting_structure": "a calculated one from the Alexandria database"}, "ground_state": {"method": "r²SCAN", "program": "dft", "energy_above_hull_meV_per_atom": 95, "magnetic_order": "none"}, "notes_on_the_results": {"notes": ["The free electrons' plasma energy is 7.42 eV (7.3 across c and 7.7 along c). With the transitions between bands, the lowest plasmon lies at 11.39 eV, where the mean ε₁ rises through zero and ε₂, with the free electrons' part, is 0.18.", "The mean ε₂ of the transitions between bands is already over 1 at 0.3 eV, the lowest energy that is looked at, so no onset is given. A clear window, in which it stays under 1 just above the plasmon, is looked for only where the plasmon lies under 5 eV.", "At 633 nm, depending on the polarisation, it reflects 87% across c and 83% along c, a contrast of 4 points.", "The absorption of a small sphere of it in water has no strong, clear peak between 0.5 and 5 eV, but rises to 77 μm² per μm³ by 5 eV. The sphere's plasmon needs ε₁ near −3.5 and a small ε₂."]}, "run_times": {"this_property": ["r²SCAN single point with independent-particle optics (9 atoms, 256 k-points, 128-point k-mesh for the optics, 129 bands, k·p interpolation between the k-points): 98 s on 4 vCPUs (AMD EPYC)."]}}